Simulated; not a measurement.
{"formula": "K3NaNp2O6", "space_group": "C2/c", "property": "relaxed structure and formation energy", "method": {"name": "r²SCAN", "program": "dft", "known_error": "On compounds of Pa to Cm in our tests, with or without rVV10, it missed over 50 measured formation enthalpies by 0.07 to 0.08 eV per atom and 147 volumes by 2.2% on average. Its competing phases and elements may have used any of our builds. Put on one zero, their energies agreed within 0.13 meV per atom in nine of ten, but about one magnetic run in fifty ended in another state."}, "notes": ["A learned potential took the relaxation's first steps, and DFT finished it. No distortion of lower symmetry was looked for, except any that an order of spins or orbitals brings, so the crystal may be unstable against one.", "The hull is built from a list of measured and predicted phases of these elements, in the same method. Most of those were relaxed by a learned potential and then loosely by DFT, which in a few left the potential's cell as it was.", "In our tests the cohesive energies of Th to Cm missed by up to 1 eV per atom.", "A label such as K1 counts that element's sites, in the structure's order.", "The formation energy is relative to bcc K, bcc Na, α-Np and O₂ molecules.", "Our list of phases has no other structure of this formula, so none was compared.", "A partly filled 5f shell has several states in r²SCAN, and a calculation can end in one that is up to 0.1 eV per atom above the lowest, with another gap and another ranking of the magnetic orders.", "The moments on neptunium are the spins alone, without the orbital moment, which opposes the spin and is usually as large or larger. The real moments on neptunium, and their order, may be quite different, or they may vanish.", "Neptunium has no stable isotope, so this crystal is radioactive.", "r²SCAN can choose the wrong magnetic order, or give one to a crystal that really has none."], "values": {"formation_energy_eV_per_atom": -2.65, "energy_above_hull_meV_per_atom": 0, "cohesive_energy_eV_per_atom": 5.1, "band_gap_eV": 1.37, "gap_is_direct": true, "least_direct_gap_eV": 1.37, "density_g_per_cm3": 5.92, "volume_Å3_per_atom": 16.6, "magnetic_order": "antiferromagnetic", "kind_of_order_is_decided_in_this_method": true, "net_moment_μB_per_formula_unit": 0.0, "dimensions_of_bonding": 3, "is_polar": false, "nearest_neighbours_Å": {"Np–O": 2.27, "Na–O": 2.53, "K–O": 2.64}, "neighbours": {"K1 and K2": "6 O at 2.64 to 2.88 Å [KO₆ octahedron, angles 74 to 108°]", "Na": "6 O (2 at 2.53, 2 at 2.55 and 2 at 2.56 Å) [NaO₆ octahedron, angles 80 to 100°]", "Np1 and Np2": "6 O at 2.27 Å [NpO₆ octahedron, angles 78 to 95°]", "O1, O2 and O3": "2 Np at 2.27 Å (101 to 102° apart), 1 Na at 2.53 to 2.56 Å and 3 K at 2.64 to 2.88 Å"}, "shortest_distances_of_other_pairs_Å": {"K–K": 3.28, "Np–Np": 3.52, "Na–Np": 3.52, "K–Na": 3.64, "K–Np": 3.7}, "lowest_mixture_of_other_formulas": [{"formula": "K2NpO3", "space_group": "C2/c", "share_of_atoms": 0.75, "formation_energy_eV_per_atom": -2.633, "structure_is_by_analogy": true}, {"formula": "Na2NpO3", "space_group": "C2/m", "share_of_atoms": 0.25, "formation_energy_eV_per_atom": -2.644, "structure_is_from": "Alexandria"}], "energy_above_that_mixture_meV_per_atom": -14}, "structure": {"cell": {"a": 6.101, "b": 10.565, "c": 12.528, "beta": 99.29}, "sites": [["K", "4c", 0.25, 0.25, 0], ["K", "8f", 0.2327, 0.0777, 0.4998], ["Na", "4e", 0, 0.9162, 0.25], ["Np", "4e", 0, 0.2503, 0.25], ["Np", "4e", 0, 0.5831, 0.25], ["O", "8f", 0.0973, 0.4164, 0.153], ["O", "8f", 0.1519, 0.1002, 0.1546], ["O", "8f", 0.1524, 0.2681, 0.6535]], "relaxed_in": "r²SCAN", "before_relaxation": {"source": "a guess, made by putting other elements into another crystal's structure, and relaxing or resizing it with learned potentials", "space_group": "C2/c", "cell": {"a": 6.098, "b": 10.566, "c": 12.561, "beta": 99.35}, "sites": [["K", "4c", 0.25, 0.25, 0], ["K", "8f", 0.2341, 0.0782, 0.4998], ["Na", "4e", 0, 0.9156, 0.25], ["Np", "4e", 0, 0.2501, 0.25], ["Np", "4e", 0, 0.5827, 0.25], ["O", "8f", 0.0991, 0.416, 0.1536], ["O", "8f", 0.1514, 0.0992, 0.1549], ["O", "8f", 0.1517, 0.2678, 0.6541]]}}, "notes_on_the_results": {"notes": ["Through its 6 O, Na shares edges with 6 Np. Through its 6 O, each Np shares edges with 3 Na and 3 Np. That count leaves out K.", "The relaxed crystal is itself among the listed phases, one built by analogy with a form of K₃NaTh₂O₆.", "Its gap is called direct or indirect in the zone of the magnetic cell, which is 4 times as large as the crystal's primitive cell and folds its bands. r²SCAN puts the filled 5f levels of neptunium too high and the empty ones too low, so the real gap may be much wider than r²SCAN's, as it was by 1.5 to 2 eV in our tests of three dioxides.", "A further run with spin–orbit coupling didn't finish."]}, "run_times": {"relaxation_and_ground_state": ["The learned potential PET-OMat, first guess at the structure, which DFT may not use (24 atoms): 11 s on 4 vCPUs (Intel Xeon).", "r²SCAN single point, 29 runs (spin-polarised): from 16 s (24 atoms, 32 k-points, light settings) to 13 min (96 atoms, 8 k-points, light settings) on 16 vCPUs (Intel Xeon), summing to 43 min.", "r²SCAN single point (24 atoms, 30 k-points, light settings): 35 s on 4 vCPUs (Intel Xeon).", "r²SCAN single point (96 atoms, 24 k-points, spin-polarised): 40 min on 32 vCPUs (Intel Xeon).", "r²SCAN relaxation, 2 runs (spin-polarised): 2.3 min (24 atoms, 30 k-points, 8 steps) and 13 min (96 atoms, 8 k-points, 5 steps) on 16 vCPUs (Intel Xeon).", "r²SCAN single point with band energies, 2 runs (96 atoms, 24 k-points, spin-polarised): 29 min (bands at 32 k-points) and 47 min (bands at 43 k-points) on 32 vCPUs (Intel Xeon).", "r²SCAN single point with band energies (96 atoms, 6 k-points, bands at 16 k-points, spin-polarised): 18 min on 16 vCPUs (Intel Xeon).", "r²SCAN+SOC single point with band energies, unfinished (96 atoms, 6 k-points, bands at 16 k-points): 5.6 h on 16 vCPUs (Intel Xeon).", "Together these used 171 vCPU-hours."]}}